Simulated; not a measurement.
{"material": "amorphous Zr₀.₉Al₀.₁O₁.₉₅ on monolayer WSe₂", "family": "amorphous insulators on monolayer channels", "design": {"channel": "WSe2", "host": "Zr", "guest": "Al", "share": 0.1, "nitrogen": 0}, "what": "one periodic stack of amorphous Zr₀.₉Al₀.₁O₁.₉₅ and monolayer WSe₂, with two interfaces", "formula": "Al4W12Zr36H8O82Se24", "method": "A stack is periodic, with one perfect trigonal prismatic sheet of 12 formula units between the two faces of a film of the insulator. The film was melted and quenched alone by the learned potential PET-MAD, with every mass set to 25 u, and four hydrogens on each face, which extra anions balance (two H₂O in an oxide). Restraints kept it within 21 Å, the anions apart, and each hydrogen on an anion near its face. That potential, with D3's dispersion, laid the sheet on the film and set the stack's height. Then r²SCAN+rVV10 relaxed its atoms for up to about eight steps at Γ, and r²SCAN at one other k-point lined up the sheet and the film's middle by the potentials at their atoms. The insulator's edges are medians over 6 cells of the glass alone, which PET-MAD quenched and r²SCAN relaxed. They are from PBE0 with 1/ε∞ of exact exchange, in one snapshot of PET-MAD's zero-point and 300 K vibrations. The sheet is cut from the 2H crystal, as r²SCAN+rVV10 relaxes that. Its edges are the free sheet's in HSE06, each moved as spin–orbit coupling moves r²SCAN's. The code is our DFT code, but for the crystal, the spin–orbit shifts and the glass's ε∞, which are VASP's.", "check_against_measurements": {"summary": "This method failed its check, against 20 barriers for holes by photoemission on MoS₂ and WS₂ of one or more layers. A change of insulator was 1.31 eV off (root mean square), where 0.5 was allowed and predicting no change gives 1.28. The values were 1.0 eV off, and the worst, one each of TiO₂ and ZnO, 2.5 eV. Three changes of channel on silica were 0.95 eV off, against 0.57. Six conduction edges by internal photoemission were from 0.4 eV too low to 1.4 eV too high. These figures are from before hydrogen was tethered to the anions in the melt. The channel's gap, which the barrier for electrons subtracts, is unchecked, as are the density, the permittivity and the bonds.", "properties": {}}, "caveats": ["The barriers rest on the dipoles of the film's faces, which the potential and the assumed amount of hydrogen set, and the standard errors leave that out. The potential feels no long-range field, and nothing keeps a film unpolarised. So a stack's barriers are for the film's middle, between faces whose own can differ by 2 eV. An insulator that is grown on a sheet may meet it quite differently, and its screening of the sheet's gap isn't included.", "A stack has a gap if r²SCAN gives it over 0.3 eV at its one k-point. The others are averaged in, and the mean is unsound if they are the majority.", "By our own rule, a cell is partly crystallised if its cations' strongest Bragg peak is over half a perfect crystal's. Glassy ones have 0.15 to 0.4 of it, and some lie between.", "The hybrid's gaps of these glasses can miss those of real films by about 2 eV either way. Silica's is 9.9 eV against a measured 8.9 (Afanas'ev and Stesmans, 2000).", "The quick quench leaves defects in some films, such as molecules of water, or silicon with under four anions."], "this_stack": {"electron_barrier_ev": 1.023, "hole_barrier_ev": 2.86, "r2scan_gap_at_one_k_point_ev": 2.308}, "mean_of_all_stacks": {"electron_barrier_ev": 1.138, "hole_barrier_ev": 2.744, "percent_with_a_gap": 100.0}, "partly_crystallised": false, "strongest_bragg_peak_of_the_cations": 0.297, "closest_pair_across_without_hydrogen": {"atoms": "Se–O", "angstrom": 3.07}, "hydrogens_on_no_anion": 0, "oxygens_with_two_or_more_hydrogens": 0, "quench_ps": 14.7, "structure_from_learned_potential": {"lattice_angstrom": [[11.424, 0.0, 0.0], [-5.712, 9.894, 0.0], [0.0, 0.0, 26.033]], "sites_fractional": [["W", 0.1586, 0.6588, 0.0648], ["Se", 0.8253, 0.3256, 0.0012], ["Se", 0.8253, 0.3259, 0.1292], ["W", 0.3262, 0.9926, 0.0648], ["Se", 0.9916, 0.6586, 0.0011], ["Se", 0.9916, 0.6598, 0.1283], ["W", 0.1579, 0.1588, 0.0654], ["Se", 0.8251, 0.8258, 0.0007], ["Se", 0.8238, 0.8258, 0.1277], ["W", 0.3245, 0.4915, 0.0652], ["Se", 0.9923, 0.1594, 0.0011], ["Se", 0.9911, 0.1586, 0.1292], ["W", 0.492, 0.8267, 0.0647], ["Se", 0.1585, 0.4916, 0.0012], ["Se", 0.1583, 0.4924, 0.1287], ["W", 0.4918, 0.3252, 0.0655], ["Se", 0.1589, 0.9927, 0.0011], ["Se", 0.1591, 0.9921, 0.1282], ["W", 0.6582, 0.6589, 0.0645], ["Se", 0.3246, 0.3241, 0.0022], ["Se", 0.3248, 0.3256, 0.1293], ["W", 0.8247, 0.9928, 0.0646], ["Se", 0.4912, 0.6588, 0.0013], ["Se", 0.4916, 0.6593, 0.1286], ["W", 0.6587, 0.159, 0.0651], ["Se", 0.325, 0.8256, 0.0009], ["Se", 0.325, 0.8254, 0.1286], ["W", 0.8247, 0.4918, 0.0651], ["Se", 0.4925, 0.1595, 0.0011], ["Se", 0.4918, 0.1585, 0.1292], ["W", 0.9913, 0.826, 0.0646], ["Se", 0.6579, 0.4914, 0.0012], ["Se", 0.6586, 0.4931, 0.1289], ["W", 0.9914, 0.3253, 0.0651], ["Se", 0.6584, 0.993, 0.0008], ["Se", 0.6584, 0.9923, 0.1289], ["O", 0.971, 0.8408, 0.2244], ["O", 0.6687, 0.107, 0.7063], ["O", 0.8833, 0.624, 0.2764], ["Zr", 0.9846, 0.8439, 0.301], ["Zr", 0.2852, 0.9737, 0.3576], ["Zr", 0.8089, 0.3246, 0.7228], ["O", 0.7989, 0.2945, 0.3433], ["O", 0.7909, 0.9545, 0.651], ["Al", 0.4176, 0.2455, 0.5572], ["Zr", 0.6441, 0.1121, 0.3663], ["Zr", 0.6459, 0.5361, 0.7516], ["O", 0.7874, 0.7989, 0.5621], ["O", 0.4413, 0.1354, 0.6967], ["Zr", 0.1925, 0.6617, 0.309], ["Zr", 0.2324, 0.9114, 0.4996], ["Zr", 0.4799, 0.9861, 0.6551], ["O", 0.8301, 0.1433, 0.4107], ["O", 0.3247, 0.6027, 0.3243], ["O", 0.6348, 0.8764, 0.7671], ["O", 0.559, 0.5307, 0.3847], ["O", 0.5024, 0.5832, 0.7953], ["O", 0.264, 0.2787, 0.7254], ["O", 0.3356, 0.3547, 0.3397], ["O", 0.1321, 0.0122, 0.4779], ["O", 0.952, 0.0045, 0.3118], ["O", 0.0102, 0.065, 0.5815], ["Zr", 0.4887, 0.3212, 0.374], ["O", 0.2655, 0.6485, 0.7836], ["O", 0.5381, 0.4117, 0.5322], ["Zr", 0.364, 0.4039, 0.826], ["O", 0.2666, 0.1905, 0.8319], ["Zr", 0.8361, 0.1527, 0.4893], ["O", 0.6311, 0.8046, 0.4031], ["O", 0.1895, 0.4444, 0.5133], ["Zr", 0.6583, 0.8694, 0.5893], ["O", 0.5615, 0.0082, 0.433], ["O", 0.1771, 0.6983, 0.5136], ["O", 0.8645, 0.6356, 0.6191], ["Zr", 0.1428, 0.5392, 0.4652], ["O", 0.4244, 0.9136, 0.5118], ["O", 0.5725, 0.6458, 0.4791], ["Zr", 0.3212, 0.7483, 0.5731], ["O", 0.8326, 0.7766, 0.3567], ["O", 0.3608, 0.3935, 0.4482], ["O", 0.2856, 0.4522, 0.5966], ["O", 0.9051, 0.215, 0.7516], ["O", 0.0538, 0.1552, 0.3936], ["O", 0.1585, 0.6471, 0.6244], ["O", 0.3888, 0.1188, 0.5074], ["Zr", 0.333, 0.1669, 0.7537], ["Zr", 0.1544, 0.178, 0.3282], ["Zr", 0.109, 0.2769, 0.5708], ["O", 0.4871, 0.3472, 0.7895], ["O", 0.5291, 0.196, 0.5951], ["Zr", 0.9889, 0.3176, 0.3657], ["Zr", 0.3753, 0.529, 0.3828], ["Zr", 0.1973, 0.2027, 0.4538], ["O", 0.024, 0.512, 0.344], ["O", 0.9315, 0.4037, 0.4585], ["O", 0.86, 0.8874, 0.4482], ["O", 0.2853, 0.1473, 0.3924], ["Zr", 0.8242, 0.9567, 0.3731], ["Zr", 0.7229, 0.5901, 0.5646], ["O", 0.59, 0.2712, 0.4335], ["O", 0.3118, 0.9073, 0.607], ["O", 0.5549, 0.5927, 0.5953], ["Zr", 0.5248, 0.8118, 0.4653], ["Zr", 0.8183, 0.481, 0.3347], ["O", 0.2682, 0.262, 0.5336], ["O", 0.0369, 0.9169, 0.6552], ["O", 0.0573, 0.2285, 0.6521], ["O", 0.5678, 0.431, 0.6872], ["O", 0.4539, 0.7087, 0.5368], ["O", 0.0578, 0.8414, 0.5482], ["O", 0.0177, 0.1615, 0.4951], ["O", 0.3953, 0.2969, 0.6224], ["O", 0.9127, 0.2594, 0.5605], ["O", 0.5597, 0.6431, 0.7002], ["O", 0.6907, 0.993, 0.3314], ["Zr", 0.7371, 0.2566, 0.5866], ["O", 0.0748, 0.7387, 0.7029], ["Zr", 0.4704, 0.7101, 0.7461], ["O", 0.8226, 0.715, 0.756], ["O", 0.7886, 0.6129, 0.49], ["O", 0.7782, 0.4335, 0.5514], ["O", 0.3459, 0.6602, 0.4366], ["Al", 0.5295, 0.2797, 0.6542], ["Zr", 0.4217, 0.4797, 0.6526], ["O", 0.3659, 0.8565, 0.3247], ["Zr", 0.1053, 0.3206, 0.7225], ["Zr", 0.953, 0.9367, 0.5186], ["O", 0.0195, 0.4489, 0.7114], ["O", 0.7238, 0.3317, 0.6563], ["Zr", 0.0536, 0.7644, 0.6201], ["Zr", 0.0031, 0.8628, 0.732], ["O", 0.1636, 0.6485, 0.2346], ["Zr", 0.7218, 0.6769, 0.4256], ["O", 0.7974, 0.5336, 0.4041], ["O", 0.1785, 0.982, 0.7667], ["O", 0.3802, 0.8214, 0.709], ["O", 0.9654, 0.0254, 0.7226], ["Al", 0.5205, 0.0944, 0.4816], ["Zr", 0.4134, 0.4973, 0.5228], ["Al", 0.9779, 0.0373, 0.6491], ["O", 0.1156, 0.7872, 0.3319], ["O", 0.1833, 0.0242, 0.3028], ["O", 0.6248, 0.3853, 0.3189], ["Zr", 0.1845, 0.6448, 0.7017], ["O", 0.7137, 0.9624, 0.5154], ["O", 0.7516, 0.4302, 0.7607], ["O", 0.2477, 0.8878, 0.4267], ["O", 0.3971, 0.4595, 0.8973], ["O", 0.4789, 0.1256, 0.3461], ["O", 0.162, 0.4265, 0.4061], ["O", 0.2839, 0.5233, 0.7007], ["O", 0.6438, 0.047, 0.604], ["Zr", 0.7613, 0.4176, 0.4727], ["O", 0.0642, 0.2836, 0.3054], ["Zr", 0.7771, 0.0193, 0.7258], ["O", 0.1845, 0.394, 0.8012], ["O", 0.6858, 0.2011, 0.5078], ["O", 0.4805, 0.807, 0.6264], ["H", 0.452, 0.8597, 0.3231], ["H", 0.8429, 0.6147, 0.2431], ["H", 0.1023, 0.6707, 0.2178], ["H", 0.0101, 0.9272, 0.2077], ["H", 0.2683, 0.7196, 0.8044], ["H", 0.195, 0.4854, 0.8034], ["H", 0.4464, 0.539, 0.918], ["H", 0.1764, 0.1207, 0.8399]]}, "structure_after_r2scan": {"lattice_angstrom": [[11.424, 0.0, 0.0], [-5.712, 9.894, 0.0], [0.0, 0.0, 26.033]], "sites_fractional": [["W", 0.1137, 0.6386, 0.0684], ["Se", 0.7798, 0.3056, 0.0044], ["Se", 0.7795, 0.3052, 0.1327], ["W", 0.28, 0.9721, 0.0678], ["Se", 0.9464, 0.6385, 0.0045], ["Se", 0.9471, 0.6395, 0.1324], ["W", 0.1126, 0.1382, 0.0686], ["Se", 0.7791, 0.8048, 0.0039], ["Se", 0.7781, 0.8042, 0.1321], ["W", 0.2785, 0.4709, 0.0686], ["Se", 0.9462, 0.1386, 0.0043], ["Se", 0.9453, 0.1377, 0.1326], ["W", 0.4462, 0.8058, 0.0682], ["Se", 0.1127, 0.4715, 0.0042], ["Se", 0.1125, 0.4716, 0.1328], ["W", 0.4457, 0.305, 0.0685], ["Se", 0.1126, 0.9722, 0.004], ["Se", 0.1141, 0.9718, 0.1321], ["W", 0.6126, 0.6381, 0.0682], ["Se", 0.2783, 0.3039, 0.0046], ["Se", 0.2791, 0.3048, 0.1329], ["W", 0.7788, 0.9713, 0.0681], ["Se", 0.4453, 0.6382, 0.0047], ["Se", 0.446, 0.6387, 0.1324], ["W", 0.6129, 0.1387, 0.0684], ["Se", 0.2795, 0.805, 0.0039], ["Se", 0.2804, 0.8065, 0.1323], ["W", 0.7795, 0.4718, 0.0686], ["Se", 0.4468, 0.1394, 0.004], ["Se", 0.4459, 0.1381, 0.1325], ["W", 0.946, 0.8056, 0.0682], ["Se", 0.6128, 0.4711, 0.0043], ["Se", 0.6126, 0.4719, 0.1327], ["W", 0.9462, 0.3053, 0.0685], ["Se", 0.6128, 0.9723, 0.0041], ["Se", 0.6127, 0.9718, 0.1325], ["O", 0.9508, 0.8802, 0.2325], ["O", 0.6806, 0.1073, 0.7066], ["O", 0.8927, 0.6455, 0.2732], ["Zr", 0.9961, 0.8564, 0.304], ["Zr", 0.2909, 0.9733, 0.3573], ["Zr", 0.8213, 0.3272, 0.7216], ["O", 0.808, 0.2999, 0.3484], ["O", 0.8054, 0.9613, 0.6507], ["Al", 0.4334, 0.2539, 0.5543], ["Zr", 0.6506, 0.1197, 0.3667], ["Zr", 0.6566, 0.5392, 0.7498], ["O", 0.7998, 0.8043, 0.5607], ["O", 0.4568, 0.1405, 0.694], ["Zr", 0.2125, 0.6559, 0.3157], ["Zr", 0.2401, 0.9165, 0.4991], ["Zr", 0.4943, 0.9884, 0.6572], ["O", 0.8482, 0.137, 0.4061], ["O", 0.3668, 0.6205, 0.3214], ["O", 0.6452, 0.8764, 0.7651], ["O", 0.5831, 0.5264, 0.3864], ["O", 0.5139, 0.5869, 0.7954], ["O", 0.2764, 0.2806, 0.7201], ["O", 0.3629, 0.3706, 0.3374], ["O", 0.1349, 0.01, 0.4741], ["O", 0.9751, 0.0204, 0.3313], ["O", 0.0237, 0.0687, 0.5803], ["Zr", 0.503, 0.3222, 0.3682], ["O", 0.275, 0.6489, 0.7822], ["O", 0.5494, 0.4183, 0.5275], ["Zr", 0.381, 0.4083, 0.8282], ["O", 0.2806, 0.1946, 0.8286], ["Zr", 0.8554, 0.1649, 0.4838], ["O", 0.6079, 0.7702, 0.3974], ["O", 0.1944, 0.4371, 0.5081], ["Zr", 0.6728, 0.8775, 0.5885], ["O", 0.5805, 0.0108, 0.4338], ["O", 0.1907, 0.7049, 0.5144], ["O", 0.8746, 0.6371, 0.616], ["Zr", 0.1562, 0.5494, 0.465], ["O", 0.438, 0.9154, 0.5121], ["O", 0.5985, 0.6539, 0.4812], ["Zr", 0.3396, 0.7579, 0.5729], ["O", 0.8298, 0.7735, 0.3537], ["O", 0.3701, 0.4114, 0.4455], ["O", 0.2982, 0.4606, 0.5931], ["O", 0.9197, 0.2189, 0.7501], ["O", 0.1163, 0.2466, 0.3973], ["O", 0.1734, 0.6549, 0.623], ["O", 0.4017, 0.122, 0.5052], ["Zr", 0.3477, 0.1739, 0.751], ["Zr", 0.1772, 0.1991, 0.3303], ["Zr", 0.1201, 0.2812, 0.5689], ["O", 0.4997, 0.3531, 0.7878], ["O", 0.5476, 0.21, 0.5904], ["Zr", 0.0045, 0.3333, 0.3608], ["Zr", 0.4202, 0.5605, 0.3824], ["Zr", 0.2181, 0.2138, 0.454], ["O", 0.0156, 0.4999, 0.318], ["O", 0.9422, 0.3929, 0.4572], ["O", 0.8524, 0.8886, 0.4454], ["O", 0.2968, 0.1543, 0.3926], ["Zr", 0.8042, 0.9422, 0.3713], ["Zr", 0.7338, 0.5945, 0.5607], ["O", 0.6088, 0.2791, 0.4285], ["O", 0.3306, 0.9147, 0.6069], ["O", 0.5683, 0.592, 0.595], ["Zr", 0.547, 0.8167, 0.4673], ["Zr", 0.8324, 0.4908, 0.3282], ["O", 0.2836, 0.2679, 0.5315], ["O", 0.0461, 0.9179, 0.6538], ["O", 0.07, 0.233, 0.6504], ["O", 0.5801, 0.4326, 0.6853], ["O", 0.4813, 0.7231, 0.5394], ["O", 0.0679, 0.8483, 0.5476], ["O", 0.0286, 0.1599, 0.4938], ["O", 0.4068, 0.2998, 0.6199], ["O", 0.9281, 0.2661, 0.5584], ["O", 0.5675, 0.6408, 0.6998], ["O", 0.6804, 0.9882, 0.3305], ["Zr", 0.752, 0.2628, 0.5836], ["O", 0.0845, 0.7404, 0.7012], ["Zr", 0.4799, 0.71, 0.7456], ["O", 0.8335, 0.7183, 0.7531], ["O", 0.8107, 0.6171, 0.4872], ["O", 0.7898, 0.4366, 0.5477], ["O", 0.3683, 0.656, 0.4459], ["Al", 0.5433, 0.2842, 0.6512], ["Zr", 0.433, 0.4811, 0.65], ["O", 0.3768, 0.8567, 0.3334], ["Zr", 0.1205, 0.3255, 0.7209], ["Zr", 0.9607, 0.9446, 0.5161], ["O", 0.031, 0.4521, 0.7094], ["O", 0.7376, 0.3314, 0.6547], ["Zr", 0.0624, 0.7659, 0.6178], ["Zr", 0.0167, 0.8662, 0.7306], ["O", 0.2015, 0.6715, 0.2408], ["Zr", 0.7418, 0.6754, 0.424], ["O", 0.8288, 0.5434, 0.4006], ["O", 0.1947, 0.9883, 0.7631], ["O", 0.3905, 0.8245, 0.7089], ["O", 0.9806, 0.03, 0.7216], ["Al", 0.5317, 0.0872, 0.4842], ["Zr", 0.426, 0.5061, 0.5188], ["Al", 0.9917, 0.0422, 0.6479], ["O", 0.1215, 0.7871, 0.3338], ["O", 0.1939, 0.0332, 0.3044], ["O", 0.6393, 0.3874, 0.3129], ["Zr", 0.1948, 0.6478, 0.7001], ["O", 0.7335, 0.974, 0.5151], ["O", 0.7623, 0.4323, 0.7588], ["O", 0.2601, 0.8907, 0.4274], ["O", 0.4173, 0.4601, 0.8994], ["O", 0.4861, 0.1274, 0.3439], ["O", 0.1686, 0.5082, 0.3899], ["O", 0.2933, 0.5253, 0.6986], ["O", 0.6552, 0.0525, 0.6035], ["Zr", 0.7759, 0.4188, 0.4682], ["O", 0.0756, 0.2854, 0.3022], ["Zr", 0.7916, 0.0216, 0.7257], ["O", 0.2021, 0.3959, 0.7999], ["O", 0.6987, 0.2038, 0.5052], ["O", 0.4963, 0.8118, 0.6281], ["H", 0.4655, 0.8678, 0.3273], ["H", 0.8421, 0.6447, 0.2435], ["H", 0.1109, 0.6337, 0.2278], ["H", 0.9451, 0.9583, 0.2223], ["H", 0.2752, 0.7164, 0.8045], ["H", 0.2092, 0.4857, 0.8026], ["H", 0.4642, 0.5328, 0.9236], ["H", 0.1918, 0.1248, 0.8385]]}, "definitions": "The barrier for holes is the channel's valence edge less the insulator's, and that for electrons is the insulator's conduction edge less the channel's. By our own rule, the glass's valence edge passes over one filled level for every 20 anions, which in oxides usually puts it 0.2 to 0.7 eV under the highest, and with nitrogen can put it further. Its conduction edge passes over up to as many empty levels that are spread over fewer than ten atoms.", "run_times": ["r²SCAN and HSE06 on the channel in our DFT code, 2 runs (3 to 12 atoms): 24 to 45 s each on 16 vCPUs (AMD EPYC, Intel Xeon).", "melt, quench and vibrations of the glass with PET-MAD, 6 runs (103 atoms): 2,084 to 2,220 s each on 4 vCPUs (AMD EPYC).", "r²SCAN relaxation of the glass in our DFT code, 6 runs (103 atoms): 127 to 911 s each on 16 vCPUs (AMD EPYC, Intel Xeon).", "levels of the glass in our DFT code, once with HSE06 and twice with dielectric-dependent PBE0, 6 runs (103 atoms): 203 to 425 s each on 16 vCPUs (AMD EPYC, Intel Xeon).", "melt and quench of the film with PET-MAD, 16 runs (130 atoms): 946 to 2,653 s each on 4 vCPUs (AMD EPYC, Intel Xeon).", "relaxation of the sheet on the film with PET-MAD and D3, 16 runs (166 atoms): 270 to 628 s each on 4 vCPUs (AMD EPYC, Intel Xeon).", "r²SCAN+rVV10 relaxation of the stack in our DFT code, 16 runs (166 atoms): 73 to 210 s each on 16 vCPUs (AMD EPYC, Intel Xeon)."]}